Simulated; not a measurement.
{"formula": "SrAgSn4", "space_group": "P2_1/m", "property": "orbital make-up of the electronic states", "method": {"name": "r²SCAN, with Löwdin's projections of the states", "program": "our DFT code", "known_error": "In our tests on 61 crystals, our DFT code and VASP agreed within 0.05 eV on a centre and 1 point on a share nine times in ten, but another choice of orbitals often changes a share by 10 to 60% of itself, and typically moves a centre by 0.1 eV, or by 0.3 for an early metal's d and 0.7 for a metal's p."}, "notes": ["Our DFT code projects the states on free atoms' orbitals, made orthogonal by Löwdin's method, and our own script averages over energy, so counts and shares are approximate.", "A shell's centre is the mean energy of the middle 80% of its filled states, over all its element's atoms, and its marks are the means around their 10% and 90% points. Its count includes its share of the bonds, so a formally empty shell has one too.", "Energies are from the Fermi level, and states are counted down to −12 eV, or −17 for Sn 5s and Sn 5p. A shell may have gaps between its marks, so its centre is a mean and needn't be a level. Weight in a distant band can pull a mark far out, and the centre too.", "Densities of states are of both spins, and are converged to about 5%, except beside narrow peaks and in dips. Those at the Fermi level are averaged over about 0.1 eV, so beside a steep edge they take in its tail.", "The rest of the states lies in shells that aren't named, such as most elements' outer s, or in no orbital, as between the atoms. Most metals' empty p shells aren't projected on, so their neighbours' counts and shares take in part of that weight.", "The empty d shell of Sr is projected on for the shares, and not for the counts.", "The d shell of Sr is wide enough to take in part of the neighbours' states, so its weight at the Fermi level can be too high.", "These states are calculated without spin–orbit coupling, which would split Sn 5p.", "The remaining notes are on the crystal's structure and ground state.", "r²SCAN puts grey tin, the reference for Sn, about 0.1 eV per atom too far below white tin, the metal (against the real difference in Mehl et al., arXiv:2010.07168). So a metal's formation energy can be about 0.1 eV too high for each Sn atom, as our fit to measured intermetallics also finds, with a wide scatter. That changes its energy above the hull only where elemental Sn is a competing phase."], "structure": {"cell": {"a": 4.784, "b": 7.285, "c": 9.698, "beta": 103.57}, "sites": [["Sr", "2e", 0.3837, 0.25, 0.7634], ["Ag", "2e", 0.7087, 0.25, 0.4325], ["Sn", "2a", 0, 0, 0], ["Sn", "2e", 0.5628, 0.25, 0.1295], ["Sn", "4f", 0.1769, 0.0442, 0.3634]], "relaxed_in": "r²SCAN", "starting_structure": "a calculated one from the Alexandria database"}, "values": {"filled_shells": {"Ag 4d": {"electrons_per_atom": 9.8, "centre_eV": -5.63, "lower_mark_eV": -6.5, "upper_mark_eV": -4.5}, "Sn 5s": {"electrons_per_atom": 1.7, "centre_eV": -7.03, "lower_mark_eV": -9.7, "upper_mark_eV": -2.2}, "Sn 5p": {"electrons_per_atom": 2.7, "centre_eV": -2.94, "lower_mark_eV": -7.3, "upper_mark_eV": -0.6}}, "states_at_the_fermi_level_per_eV_per_atom": 0.4, "mean_states_per_eV_per_atom_in_ranges_from_the_fermi_level": {"−1.5 to 0 eV": 0.4, "−0.3 to 0 eV": 0.41, "0 to 0.3 eV": 0.4, "0 to 1.5 eV": 0.47}, "shares_at_the_fermi_level_percent": {"Sn 5p": 65, "Sn 5s": 14, "Sr 4d": 12, "Ag 4d": 3, "the rest": 6}, "states_at_the_fermi_level_per_eV_per_atom_of_its_element": {"Sr 4d": 0.29, "Ag 4d": 0.062, "Sn 5s": 0.083, "Sn 5p": 0.39}}, "ground_state": {"method": "r²SCAN", "program": "our DFT code", "energy_above_hull_meV_per_atom": 117, "magnetic_order": "none"}, "notes_on_the_results": {"notes": ["Within 1.5 eV of the Fermi level the density of states, per eV and atom and averaged over about 0.1 eV, is highest (0.51) at the upper end of that range. Within 1.5 eV of the Fermi level it is lowest (0.36) at −1.10 eV."]}, "run_times": {"this_property": ["Our DFT code, r²SCAN single point with density of states, 2 runs (12 atoms, 160 k-points, 882-point k-mesh for the density of states): 45 s to 2.0 min each on 16 vCPUs.", "Of these, the runs added for the analysis of the shells (methods run: r²SCAN) used 12 vCPU-minutes.", "Of these, the runs added for the analysis of the Fermi level (methods run: r²SCAN) used 33 vCPU-minutes.", "A calculation may also rest on runs that weren't added for it."]}}